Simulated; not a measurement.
{"formula": "MgPtGe", "space_group": "Pnma", "property": "orbital make-up of the electronic states", "method": {"name": "r²SCAN, with Löwdin's projections of the states", "program": "our DFT code", "known_error": "In our tests on 61 crystals, our DFT code and VASP agreed within 0.05 eV on a centre and 1 point on a share nine times in ten, but another choice of orbitals often changes a share by 10 to 60% of itself, and typically moves a centre by 0.1 eV, or by 0.3 for an early metal's d and 0.7 for a metal's p."}, "notes": ["Our DFT code projects the states on free atoms' orbitals, made orthogonal by Löwdin's method, and our own script averages over energy, so counts and shares are approximate.", "A shell's centre is the mean energy of the middle 80% of its filled states, over all its element's atoms, and its marks are the means around their 10% and 90% points. Its count includes its share of the bonds, so a formally empty shell has one too.", "Energies are from the Fermi level, and states are counted down to −12 eV, or −17 for Ge 4s and Ge 4p. A shell may have gaps between its marks, so its centre is a mean and needn't be a level. Weight in a distant band can pull a mark far out, and the centre too.", "Densities of states are of both spins, and are converged to about 5%, except beside narrow peaks and in dips. Those at the Fermi level are averaged over about 0.1 eV, so beside a steep edge they take in its tail.", "The rest of the states lies in shells that aren't named, such as most elements' outer s, or in no orbital, as between the atoms. Most metals' empty p shells aren't projected on, so their neighbours' counts and shares take in part of that weight.", "These states are calculated without spin–orbit coupling, which would split Pt 5d."], "structure": {"cell": {"a": 6.463, "b": 4.034, "c": 7.826}, "sites": [["Mg", "4c", 0.0306, 0.25, 0.1691], ["Pt", "4c", 0.2809, 0.25, 0.8639], ["Ge", "4c", 0.1662, 0.25, 0.5577]], "relaxed_in": "r²SCAN", "starting_structure": "a calculated one from the Alexandria database"}, "values": {"filled_shells": {"Pt 5d": {"electrons_per_atom": 9.2, "centre_eV": -4.06, "lower_mark_eV": -5.7, "upper_mark_eV": -2.3}, "Ge 4s": {"electrons_per_atom": 1.6, "centre_eV": -9.24, "lower_mark_eV": -11.5, "upper_mark_eV": -2.5}, "Ge 4p": {"electrons_per_atom": 3.2, "centre_eV": -4.09, "lower_mark_eV": -7.1, "upper_mark_eV": -0.7}}, "states_at_the_fermi_level_per_eV_per_atom": 0.29, "mean_states_per_eV_per_atom_in_ranges_from_the_fermi_level": {"−1.5 to 0 eV": 0.35, "−0.3 to 0 eV": 0.31, "0 to 0.3 eV": 0.28, "0 to 1.5 eV": 0.27}, "shares_at_the_fermi_level_percent": {"Ge 4p": 45, "Pt 5d": 23, "Ge 4s": 7, "the rest": 25}, "states_at_the_fermi_level_per_eV_per_atom_of_its_element": {"Pt 5d": 0.2, "Ge 4s": 0.058, "Ge 4p": 0.39}}, "ground_state": {"method": "r²SCAN", "program": "our DFT code", "energy_above_hull_meV_per_atom": 0, "magnetic_order": "none"}, "notes_on_the_results": {"notes": ["Within 1.5 eV of the Fermi level the density of states, per eV and atom and averaged over about 0.1 eV, is highest (0.39) at the lower end of that range. Within 1.5 eV of the Fermi level it is lowest (0.23) at +1.35 eV."]}, "run_times": {"this_property": ["Our DFT code, r²SCAN single point with density of states (12 atoms, 270 k-points, 1,440-point k-mesh for the density of states): 41 s on 16 vCPUs (Intel Xeon)."]}}